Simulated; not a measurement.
{"formula": "Ti3ICl7", "space_group": "Cm", "property": "band gap", "method": {"name": "HSE06, without phonons or spin–orbit coupling, but for the values that name the coupling", "program": "dft", "known_error": "In our tests on 44 magnetic insulators of 3d metals, HSE06 missed the measured gap, mostly an edge of absorption, by 0.7 eV on average, and was usually too wide."}, "notes": ["The least direct gap is taken within one spin.", "HSE06's band edges were sought on its k-mesh, at points where the ground state's bands lie at or near their edges, and where its own levels pointed to a narrower gap. So a place that symmetry doesn't fix is usually taken from those bands, and is only rough.", "HSE06 can hold up moments and open a false gap in a compound that is really a metal, as many with one d electron or a mixed valence are.", "That is with the moments along c, and is only an estimate, since a magnet's band edges may be other states in the two methods.", "Coordinates of k are in the reciprocal axes of the conventional cell.", "The remaining notes are on the crystal's structure and ground state.", "r²SCAN+U+rVV10 can choose the wrong magnetic order, or give one to a crystal that really has none.", "A U can give moments to a compound with one d electron that really has none, as it does the metal SrVO₃, and VO₂, whose ions really pair.", "With a U, an order of the d orbitals can distort a crystal far more than it really does."], "caution": "The crystal's structure or ground state is in some doubt; see the notes after the results.", "structure": {"cell": {"a": 12.702, "b": 7.12, "c": 6.293, "beta": 91.22}, "sites": [["Ti", "2a", 0, 0, 0], ["Ti", "4b", 0.2436, 0.2627, 0.9936], ["I", "2a", 0.8368, 0, 0.3008], ["Cl", "2a", 0.1569, 0, 0.7618], ["Cl", "2a", 0.3144, 0, 0.204], ["Cl", "2a", 0.6643, 0, 0.7643], ["Cl", "4b", 0.0824, 0.2457, 0.2074], ["Cl", "4b", 0.4096, 0.2604, 0.7911]], "relaxed_in": "r²SCAN+U+rVV10 (U = 1.4 eV on Ti)", "starting_structure": "a calculated one from the Alexandria database"}, "values": {"band_gap_eV": 1.17, "gap_type": "between opposite spins", "valence_top_at": "zone-boundary point k = (0.5, 0.5, 0)", "conduction_bottom_at": "zone-boundary point k = (0, 0, 0.5)", "least_direct_gap_eV": 1.25, "least_direct_gap_at": "near k = (0.04, 0.51, −0.02)", "band_gap_with_spin_orbit_eV": 1.17, "sizes_of_the_largest_moments_within_atomic_spheres_μB": {"Ti": 1.14}}, "ground_state": {"method": "r²SCAN+U+rVV10", "program": "dft", "energy_above_hull_meV_per_atom": 21, "band_gap_eV": 0.8, "band_gap_with_spin_orbit_eV": 0.8, "magnetic_order": "ferrimagnetic", "kind_of_order_is_decided_in_this_method": false}, "notes_on_the_results": {"notes": ["The valence top is in the majority spin, and the conduction bottom in the other.", "Spin–orbit coupling doesn't change the gap in r²SCAN+U+rVV10 on this structure, and so is taken not to change HSE06's.", "The remaining notes are on the crystal's structure and ground state.", "The crystal's relaxation moved far from the starting structure.", "The crystal's relaxation began in space group P3m1 with 11 atoms in the primitive cell, and didn't keep that symmetry.", "The magnetic order is undecided, since the lowest states are too close to rank with confidence.", "Against the structure on which the magnetic orders were first compared, the lowest one's relaxation strains the crystal by up to 2.0% and shifts atoms by up to 0.12 Å."]}, "run_times": {"this_property": ["HSE06 single point with band energies, 2 runs (11 atoms, 30 k-points, bands at 6 k-points, spin-polarised): 41 to 68 s each on 16 vCPUs.", "PBEsol+U single point, 2 runs (11 atoms, 8 k-points, spin-polarised): 8 to 9 s each on 4 vCPUs (AMD EPYC).", "PBEsol+U search for the lowest filling of the orbitals (11 atoms, 8 k-points, spin-polarised, light settings): 30 s on 4 vCPUs (AMD EPYC).", "Together these used 32 vCPU-minutes."]}}